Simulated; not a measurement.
{"formula": "KCaErCl6", "space_group": "P-31c", "property": "relaxed structure and formation energy", "method": {"name": "r²SCAN+rVV10", "program": "our DFT code"}, "notes": ["A learned potential took the relaxation's first steps, and DFT finished it. No distortion of lower symmetry was looked for, except any that an order of spins or orbitals brings, so the crystal may be unstable against one.", "The hull is built from a list of measured and predicted phases of these elements, in the same method. Most of those were relaxed by a learned potential and then loosely by DFT, which in a few left the potential's cell as it was.", "The formation energy is relative to bcc K, fcc Ca, hcp Er (taken without spin, though weak 5d moments would lower that metal by about 20 meV per atom in r²SCAN with 4f frozen) and Cl₂ molecules.", "Our list of phases has no other structure of this formula, so none was compared.", "Er is calculated as trivalent, with its 4f electrons held in the core, so their moment and levels are left out. Its PAW file is pslibrary's, regenerated with an added f projector that was set by agreement with VASP.", "Holding 4f in the core leaves false steps in formation energy from one lanthanide to the next. The energy above the hull mostly cancels these steps. A frozen 4f shell overstates the lanthanides' contraction. In our r²SCAN tests against measured cells, insulators' volumes were typically 2% too large with Pr or Nd and 1 to 2% too small with Dy to Tm, against 0.5% too large with Y, La or Lu.", "The gap in r²SCAN+rVV10 is usually too narrow, but the 4f levels that are left out, above all Pr's and Tb's, can really lie inside a wide gap, and make the real one narrower still."], "structure": {"cell": {"a": 6.975, "c": 12.866}, "sites": [["K", "2b", 0, 0, 0], ["Ca", "2c", "1/3", "2/3", 0.25], ["Er", "2d", "2/3", "1/3", 0.25], ["Cl", "12i", 0.0125, 0.3747, 0.6342]], "relaxed_in": "r²SCAN+rVV10", "before_relaxation": {"source": "a calculated one from the Alexandria database", "space_group": "P-31c", "cell": {"a": 7.075, "c": 13.551}, "sites": [["K", "2b", 0, 0, 0], ["Ca", "2c", "1/3", "2/3", 0.25], ["Er", "2d", "2/3", "1/3", 0.25], ["Cl", "12i", 0.0133, 0.3761, 0.6396]]}}, "values": {"formation_energy_eV_per_atom": -2.664, "energy_above_hull_meV_per_atom": 16, "band_gap_eV": 6.01, "gap_is_direct": false, "least_direct_gap_eV": 6.04, "density_g_per_cm3": 2.81, "volume_Å3_per_atom": 30.11, "magnetic_order_without_4f_moments": "none", "dimensions_of_bonding": 3, "is_polar": false, "nearest_neighbours_Å": {"Er–Cl": 2.61, "Ca–Cl": 2.73, "K–Cl": 3.1}, "neighbours": {"K": "6 Cl at 3.10 Å [KCl₆ octahedron]", "Ca": "6 Cl at 2.73 Å [CaCl₆ octahedron, angles 80 to 95°]", "Er": "6 Cl at 2.61 Å [ErCl₆ octahedron, angles 84 to 95°]", "Cl": "1 Er at 2.61 Å, 1 Ca at 2.73 Å and 1 K at 3.10 Å"}, "lowest_mixture_of_other_formulas": [{"formula": "KEr2Cl7", "space_group": "P2_1/c", "share_of_atoms": 0.37, "formation_energy_eV_per_atom": -2.654, "structure_is_from": "the Materials Project"}, {"formula": "CaCl2", "space_group": "Pbca", "share_of_atoms": 0.333, "formation_energy_eV_per_atom": -2.808, "structure_is_by_analogy": true}, {"formula": "K2ErCl5", "space_group": "Pnma", "share_of_atoms": 0.296, "formation_energy_eV_per_atom": -2.569, "structure_is_by_analogy": true}], "energy_above_that_mixture_meV_per_atom": 16}, "notes_on_the_results": {"notes": ["Through its 6 Cl, Ca shares edges with 3 Er. Through its 6 Cl, Er shares edges with 3 Ca. That count leaves out K.", "The CaCl₂ in the mixture lies 10 meV per atom below a measured form, which is in space group Pnnm (COD 1011280).", "The relaxed crystal is itself among the listed phases, one from Alexandria.", "No moments survive from a start with parallel spins.", "The band gap is indirect, from a point near k = (0.22, 0, 0) to M. At their nearest, the two edges' k-points lie 0.29 Å⁻¹ apart. The least direct gap lies at M. Here k is in the reciprocal axes of the conventional cell."], "on_the_method": {"known_error": "On compounds with a large volume per atom in our tests, it missed measured formation enthalpies by 0.06 eV per atom and volumes by 1.7% on average. Its competing phases and elements may have used any of our builds. Put on one zero, their energies agreed within 0.13 meV per atom in nine of ten, but about one magnetic run in fifty ended in another state."}}, "run_times": {"relaxation_and_ground_state": ["The learned potential PET-OMat, first guess at the structure, which DFT may not use (18 atoms): 13 s on 4 vCPUs (AMD EPYC).", "Our DFT code, r²SCAN+rVV10 single point, 2 runs (18 atoms): 25 s (75 k-points) and 47 s (32 k-points, spin-polarised) on 4 vCPUs (Intel Xeon).", "Our DFT code, r²SCAN+rVV10 relaxation (18 atoms, 32 k-points, 6 steps): 12 s on 16 vCPUs (Intel Xeon).", "Our DFT code, r²SCAN+rVV10 single point with band energies, 2 runs (18 atoms, 32 k-points): 10 s (bands at 18 k-points) and 16 s (bands at 26 k-points) on 16 vCPUs (Intel Xeon).", "Together these used 16 vCPU-minutes."]}}